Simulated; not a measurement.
{"series": "A film of a polar (Pca2₁) fluorite-type crystal (111), 6 cation planes thick, at the polar bulk's lattice, between Pt(111) electrodes", "what_changes": "the film", "about": "These values are gathered from the members' own records, and the series may have further members that aren't given here. A pair of members is compared in the methods that have both. The methods disagree on it if two put it in opposite orders, each by more than any stated margin, and it's otherwise too close to tell if one is within that margin. Signs are counted likewise. A percentage is null where the mean size is within the margin. Agreement between methods doesn't show that they're right.", "quantities": [{"quantity": "the electron barrier at the top electrode, with the polarisation pointing towards it, with HSE06's band edges, in eV", "methods_and_checks": ["Each is a shorted, periodic stack at 0 K, relaxed in r²SCAN+rVV10 in VASP from one domain, with interfaces that the learned potential PET-MAD proposed. The other methods are single points on that structure. The electrodes are strained onto the film, by amounts and in cells that can differ between members. An alloy is one ordered arrangement. A stack with an electrode of pure Fe, Co or Ni has collinear spin, and any other has no spin, even if it's magnetic. A barrier is the distance from the Fermi level to the film's band edge, extrapolated to its outermost cations along the straight line of the electrostatic potential at its middle's atoms, whose slope is the field. In a polar (001) fluorite that line is fitted with a tail from each face, which falls to 31% a plane, so its field is the one that the middle would have without the faces' distortions. The values with HSE06's edges are r²SCAN+rVV10's, moved by HSE06's shift of the edge in the film's bulk, so for one bulk their changes are r²SCAN+rVV10's own. These ideal interfaces miss our marks against measured ones, which are rough, oxidised and full of defects. Our 52 barriers with HSE06's edges are a mean of 0.6 eV (28%) off, counting three that we couldn't calculate as wholly wrong, and their changes between electrodes 0.47 eV (94%), with 71% of signs right. In GaN the Fermi level always came out too near the valence band, by up to 1.2 eV. In our own tests, HSE06 in the whole stack differed from its edges alone by a mean of 0.15 eV, and by up to 0.7 (25%). An electrode twice as thick moved two stacks' barriers by up to 0.07 eV (3%), and Quantum ESPRESSO matched VASP's PBEsol barriers to a mean of 0.01 eV (under 1%). Faces of nearly the same energy can have very different barriers, and the search can miss a lower one. Between HfO₂, Hf₀.₅Zr₀.₅O₂ and ZrO₂ on one electrode, beyond the usual shift between those films, 30% of the barriers differed by over 0.25 eV (14% of their mean), and the worst by 2.5 eV, which can reverse the change on switching. So such a difference may come from the face that was found, and not from the film or electrode."], "members": [{"member": "HfO₂", "note": "Its cell has 45 Å², with an electrode strained by up to 4%. It has doubts on a distorted electrode.", "HSE06's edges on r²SCAN+rVV10's line-up": 3.22}, {"member": "Hf₀.₅Zr₀.₅O₂", "note": "Its cell has 45 Å², with an electrode strained by up to 3%. It has doubts on a distorted electrode.", "HSE06's edges on r²SCAN+rVV10's line-up": 2.83}, {"member": "ZrO₂", "note": "Its cell has 46 Å², with an electrode strained by up to 3%.", "HSE06's edges on r²SCAN+rVV10's line-up": 2.59}]}, {"quantity": "the electron barrier at the top electrode, with the polarisation pointing towards it, in eV", "methods_and_checks": ["Each is a shorted, periodic stack at 0 K, relaxed in r²SCAN+rVV10 in VASP from one domain, with interfaces that the learned potential PET-MAD proposed. The other methods are single points on that structure. The electrodes are strained onto the film, by amounts and in cells that can differ between members. An alloy is one ordered arrangement. A stack with an electrode of pure Fe, Co or Ni has collinear spin, and any other has no spin, even if it's magnetic. A barrier is the distance from the Fermi level to the film's band edge, extrapolated to its outermost cations along the straight line of the electrostatic potential at its middle's atoms, whose slope is the field. In a polar (001) fluorite that line is fitted with a tail from each face, which falls to 31% a plane, so its field is the one that the middle would have without the faces' distortions. These ideal interfaces miss our marks against measured ones, which are rough, oxidised and full of defects. Our 52 barriers with HSE06's edges are a mean of 0.6 eV (28%) off, counting three that we couldn't calculate as wholly wrong, and their changes between electrodes 0.47 eV (94%), with 71% of signs right. In GaN the Fermi level always came out too near the valence band, by up to 1.2 eV. In our own tests, HSE06 in the whole stack differed from its edges alone by a mean of 0.15 eV, and by up to 0.7 (25%). An electrode twice as thick moved two stacks' barriers by up to 0.07 eV (3%), and Quantum ESPRESSO matched VASP's PBEsol barriers to a mean of 0.01 eV (under 1%). Faces of nearly the same energy can have very different barriers, and the search can miss a lower one. Between HfO₂, Hf₀.₅Zr₀.₅O₂ and ZrO₂ on one electrode, beyond the usual shift between those films, 30% of the barriers differed by over 0.25 eV (14% of their mean), and the worst by 2.5 eV, which can reverse the change on switching. So such a difference may come from the face that was found, and not from the film or electrode."], "members": [{"member": "HfO₂", "note": "Its cell has 45 Å², with an electrode strained by up to 4%. It has doubts on a distorted electrode.", "r²SCAN+rVV10": 2.8, "PBEsol": 2.47, "LDA": 2.38, "RPBE": 2.6, "TASK": 3.4}, {"member": "Hf₀.₅Zr₀.₅O₂", "note": "Its cell has 45 Å², with an electrode strained by up to 3%. It has doubts on a distorted electrode.", "r²SCAN+rVV10": 2.41, "PBEsol": 2.1, "LDA": 2.05, "RPBE": 2.17, "TASK": 2.86}, {"member": "ZrO₂", "note": "Its cell has 46 Å², with an electrode strained by up to 3%.", "r²SCAN+rVV10": 2.18, "PBEsol": 1.9, "LDA": 1.85, "RPBE": 1.95, "TASK": 2.6}], "agreement": {"margin": 0.05, "all methods": {"on_each_member's_sign": {"agree": 3, "disagree": 0}, "on_each_pair's_order": {"agree": 3, "disagree": 0}}, "PBEsol against r²SCAN+rVV10": {"on_each_member's_sign": {"agree": 3, "disagree": 0}, "on_each_pair's_order": {"agree": 3, "disagree": 0}, "mean_difference": -0.307, "mean_absolute_difference_as_percent_of_the_mean_size": 12.4, "mean_absolute_difference_in_changes_between_members_as_percent_of_their_mean_size": 8.1}, "LDA against r²SCAN+rVV10": {"on_each_member's_sign": {"agree": 3, "disagree": 0}, "on_each_pair's_order": {"agree": 3, "disagree": 0}, "mean_difference": -0.37, "mean_absolute_difference_as_percent_of_the_mean_size": 15.0, "mean_absolute_difference_in_changes_between_members_as_percent_of_their_mean_size": 14.5}, "RPBE against r²SCAN+rVV10": {"on_each_member's_sign": {"agree": 3, "disagree": 0}, "on_each_pair's_order": {"agree": 3, "disagree": 0}, "mean_difference": -0.223, "mean_absolute_difference_as_percent_of_the_mean_size": 9.1, "mean_absolute_difference_in_changes_between_members_as_percent_of_their_mean_size": 6.5}, "TASK against r²SCAN+rVV10": {"on_each_member's_sign": {"agree": 3, "disagree": 0}, "on_each_pair's_order": {"agree": 3, "disagree": 0}, "mean_difference": 0.49, "mean_absolute_difference_as_percent_of_the_mean_size": 19.9, "mean_absolute_difference_in_changes_between_members_as_percent_of_their_mean_size": 29.0}}}, {"quantity": "the electron barrier at the top electrode, with the polarisation pointing away from it, with HSE06's band edges, in eV", "methods_and_checks": ["Each is a shorted, periodic stack at 0 K, relaxed in r²SCAN+rVV10 in VASP from one domain, with interfaces that the learned potential PET-MAD proposed. The other methods are single points on that structure. The electrodes are strained onto the film, by amounts and in cells that can differ between members. An alloy is one ordered arrangement. A stack with an electrode of pure Fe, Co or Ni has collinear spin, and any other has no spin, even if it's magnetic. A barrier is the distance from the Fermi level to the film's band edge, extrapolated to its outermost cations along the straight line of the electrostatic potential at its middle's atoms, whose slope is the field. In a polar (001) fluorite that line is fitted with a tail from each face, which falls to 31% a plane, so its field is the one that the middle would have without the faces' distortions. The values with HSE06's edges are r²SCAN+rVV10's, moved by HSE06's shift of the edge in the film's bulk, so for one bulk their changes are r²SCAN+rVV10's own. These ideal interfaces miss our marks against measured ones, which are rough, oxidised and full of defects. Our 52 barriers with HSE06's edges are a mean of 0.6 eV (28%) off, counting three that we couldn't calculate as wholly wrong, and their changes between electrodes 0.47 eV (94%), with 71% of signs right. In GaN the Fermi level always came out too near the valence band, by up to 1.2 eV. In our own tests, HSE06 in the whole stack differed from its edges alone by a mean of 0.15 eV, and by up to 0.7 (25%). An electrode twice as thick moved two stacks' barriers by up to 0.07 eV (3%), and Quantum ESPRESSO matched VASP's PBEsol barriers to a mean of 0.01 eV (under 1%). Faces of nearly the same energy can have very different barriers, and the search can miss a lower one. Between HfO₂, Hf₀.₅Zr₀.₅O₂ and ZrO₂ on one electrode, beyond the usual shift between those films, 30% of the barriers differed by over 0.25 eV (14% of their mean), and the worst by 2.5 eV, which can reverse the change on switching. So such a difference may come from the face that was found, and not from the film or electrode."], "members": [{"member": "HfO₂", "note": "Its cell has 45 Å², with an electrode strained by up to 4%. It has doubts on a distorted electrode.", "HSE06's edges on r²SCAN+rVV10's line-up": 3.1}, {"member": "Hf₀.₅Zr₀.₅O₂", "note": "Its cell has 45 Å², with an electrode strained by up to 3%. It has doubts on a distorted electrode.", "HSE06's edges on r²SCAN+rVV10's line-up": 2.82}, {"member": "ZrO₂", "note": "Its cell has 46 Å², with an electrode strained by up to 3%.", "HSE06's edges on r²SCAN+rVV10's line-up": 2.68}]}, {"quantity": "the electron barrier at the top electrode, with the polarisation pointing away from it, in eV", "methods_and_checks": ["Each is a shorted, periodic stack at 0 K, relaxed in r²SCAN+rVV10 in VASP from one domain, with interfaces that the learned potential PET-MAD proposed. The other methods are single points on that structure. The electrodes are strained onto the film, by amounts and in cells that can differ between members. An alloy is one ordered arrangement. A stack with an electrode of pure Fe, Co or Ni has collinear spin, and any other has no spin, even if it's magnetic. A barrier is the distance from the Fermi level to the film's band edge, extrapolated to its outermost cations along the straight line of the electrostatic potential at its middle's atoms, whose slope is the field. In a polar (001) fluorite that line is fitted with a tail from each face, which falls to 31% a plane, so its field is the one that the middle would have without the faces' distortions. These ideal interfaces miss our marks against measured ones, which are rough, oxidised and full of defects. Our 52 barriers with HSE06's edges are a mean of 0.6 eV (28%) off, counting three that we couldn't calculate as wholly wrong, and their changes between electrodes 0.47 eV (94%), with 71% of signs right. In GaN the Fermi level always came out too near the valence band, by up to 1.2 eV. In our own tests, HSE06 in the whole stack differed from its edges alone by a mean of 0.15 eV, and by up to 0.7 (25%). An electrode twice as thick moved two stacks' barriers by up to 0.07 eV (3%), and Quantum ESPRESSO matched VASP's PBEsol barriers to a mean of 0.01 eV (under 1%). Faces of nearly the same energy can have very different barriers, and the search can miss a lower one. Between HfO₂, Hf₀.₅Zr₀.₅O₂ and ZrO₂ on one electrode, beyond the usual shift between those films, 30% of the barriers differed by over 0.25 eV (14% of their mean), and the worst by 2.5 eV, which can reverse the change on switching. So such a difference may come from the face that was found, and not from the film or electrode."], "members": [{"member": "HfO₂", "note": "Its cell has 45 Å², with an electrode strained by up to 4%. It has doubts on a distorted electrode.", "r²SCAN+rVV10": 2.68, "PBEsol": 2.37, "LDA": 2.28, "RPBE": 2.49, "TASK": 3.28}, {"member": "Hf₀.₅Zr₀.₅O₂", "note": "Its cell has 45 Å², with an electrode strained by up to 3%. It has doubts on a distorted electrode.", "r²SCAN+rVV10": 2.4, "PBEsol": 2.09, "LDA": 2.04, "RPBE": 2.15, "TASK": 2.86}, {"member": "ZrO₂", "note": "Its cell has 46 Å², with an electrode strained by up to 3%.", "r²SCAN+rVV10": 2.27, "PBEsol": 1.98, "LDA": 1.94, "RPBE": 2.02, "TASK": 2.7}], "agreement": {"margin": 0.05, "all methods": {"on_each_member's_sign": {"agree": 3, "disagree": 0}, "on_each_pair's_order": {"agree": 3, "disagree": 0}}, "PBEsol against r²SCAN+rVV10": {"on_each_member's_sign": {"agree": 3, "disagree": 0}, "on_each_pair's_order": {"agree": 3, "disagree": 0}, "mean_difference": -0.303, "mean_absolute_difference_as_percent_of_the_mean_size": 12.4, "mean_absolute_difference_in_changes_between_members_as_percent_of_their_mean_size": 4.9}, "LDA against r²SCAN+rVV10": {"on_each_member's_sign": {"agree": 3, "disagree": 0}, "on_each_pair's_order": {"agree": 3, "disagree": 0}, "mean_difference": -0.363, "mean_absolute_difference_as_percent_of_the_mean_size": 14.8, "mean_absolute_difference_in_changes_between_members_as_percent_of_their_mean_size": 17.1}, "RPBE against r²SCAN+rVV10": {"on_each_member's_sign": {"agree": 3, "disagree": 0}, "on_each_pair's_order": {"agree": 3, "disagree": 0}, "mean_difference": -0.23, "mean_absolute_difference_as_percent_of_the_mean_size": 9.4, "mean_absolute_difference_in_changes_between_members_as_percent_of_their_mean_size": 14.6}, "TASK against r²SCAN+rVV10": {"on_each_member's_sign": {"agree": 3, "disagree": 0}, "on_each_pair's_order": {"agree": 3, "disagree": 0}, "mean_difference": 0.497, "mean_absolute_difference_as_percent_of_the_mean_size": 20.3, "mean_absolute_difference_in_changes_between_members_as_percent_of_their_mean_size": 41.5}}}, {"quantity": "the upward polarisation in the film's middle, as a share of the bulk's at the same strain, after relaxing from the upward state", "methods_and_checks": ["Each is a shorted, periodic stack at 0 K, relaxed in r²SCAN+rVV10 in VASP from one domain, with interfaces that the learned potential PET-MAD proposed. The other methods are single points on that structure. The electrodes are strained onto the film, by amounts and in cells that can differ between members. An alloy is one ordered arrangement. A stack with an electrode of pure Fe, Co or Ni has collinear spin, and any other has no spin, even if it's magnetic. The barriers' changes on switching also miss our mark. Eight are a mean of 0.7 eV (130%) from measured ones, which is worse than guessing no change. SrRuO₃'s screening length on BaTiO₃ is 2.1 and 3.4 times two measured ones. An electrode twice as thick moved two stacks' changes by 0.05 eV (14 and 10%). Faces of nearly the same energy can have very different barriers, and the search can miss a lower one. Between HfO₂, Hf₀.₅Zr₀.₅O₂ and ZrO₂ on one electrode, beyond the usual shift between those films, 30% of the barriers differed by over 0.25 eV (14% of their mean), and the worst by 2.5 eV, which can reverse the change on switching. So such a difference may come from the face that was found, and not from the film or electrode."], "members": [{"member": "HfO₂", "note": "Its cell has 45 Å², with an electrode strained by up to 4%. It has doubts on a distorted electrode.", "r²SCAN+rVV10": 1.03}, {"member": "Hf₀.₅Zr₀.₅O₂", "note": "Its cell has 45 Å², with an electrode strained by up to 3%. It has doubts on a distorted electrode.", "r²SCAN+rVV10": 1.0}, {"member": "ZrO₂", "note": "Its cell has 46 Å², with an electrode strained by up to 3%.", "r²SCAN+rVV10": 0.97}]}, {"quantity": "the top electrode's electron barrier with the polarisation pointing away from it, less that with it pointing towards it, in eV", "methods_and_checks": ["Each is a shorted, periodic stack at 0 K, relaxed in r²SCAN+rVV10 in VASP from one domain, with interfaces that the learned potential PET-MAD proposed. The other methods are single points on that structure. The electrodes are strained onto the film, by amounts and in cells that can differ between members. An alloy is one ordered arrangement. A stack with an electrode of pure Fe, Co or Ni has collinear spin, and any other has no spin, even if it's magnetic. A barrier is the distance from the Fermi level to the film's band edge, extrapolated to its outermost cations along the straight line of the electrostatic potential at its middle's atoms, whose slope is the field. In a polar (001) fluorite that line is fitted with a tail from each face, which falls to 31% a plane, so its field is the one that the middle would have without the faces' distortions. A cubic electrode on a perovskite starts from one registry in both polarities, and otherwise each polarity has its own lowest interfaces. A change in their bonding can outweigh the imperfect screening, and reverse the sign. The barriers' changes on switching also miss our mark. Eight are a mean of 0.7 eV (130%) from measured ones, which is worse than guessing no change. SrRuO₃'s screening length on BaTiO₃ is 2.1 and 3.4 times two measured ones. An electrode twice as thick moved two stacks' changes by 0.05 eV (14 and 10%). Faces of nearly the same energy can have very different barriers, and the search can miss a lower one. Between HfO₂, Hf₀.₅Zr₀.₅O₂ and ZrO₂ on one electrode, beyond the usual shift between those films, 30% of the barriers differed by over 0.25 eV (14% of their mean), and the worst by 2.5 eV, which can reverse the change on switching. So such a difference may come from the face that was found, and not from the film or electrode."], "members": [{"member": "HfO₂", "note": "Its cell has 45 Å², with an electrode strained by up to 4%. It has doubts on a distorted electrode.", "r²SCAN+rVV10": -0.12, "PBEsol": -0.1, "LDA": -0.1, "RPBE": -0.11, "TASK": -0.12}, {"member": "Hf₀.₅Zr₀.₅O₂", "note": "Its cell has 45 Å², with an electrode strained by up to 3%. It has doubts on a distorted electrode.", "r²SCAN+rVV10": -0.01, "PBEsol": -0.01, "LDA": -0.01, "RPBE": -0.01, "TASK": 0.01}, {"member": "ZrO₂", "note": "Its cell has 46 Å², with an electrode strained by up to 3%.", "r²SCAN+rVV10": 0.09, "PBEsol": 0.08, "LDA": 0.08, "RPBE": 0.07, "TASK": 0.1}], "agreement": {"margin": 0.05, "all methods": {"on_each_member's_sign": {"agree": 2, "disagree": 0, "too_close_to_tell": 1}, "on_each_pair's_order": {"agree": 3, "disagree": 0}}, "PBEsol against r²SCAN+rVV10": {"on_each_member's_sign": {"agree": 2, "disagree": 0, "too_close_to_tell": 1}, "on_each_pair's_order": {"agree": 3, "disagree": 0}, "mean_difference": 0.00333, "mean_absolute_difference_as_percent_of_the_mean_size": 13.6, "mean_absolute_difference_in_changes_between_members_as_percent_of_their_mean_size": 14.3}, "LDA against r²SCAN+rVV10": {"on_each_member's_sign": {"agree": 2, "disagree": 0, "too_close_to_tell": 1}, "on_each_pair's_order": {"agree": 3, "disagree": 0}, "mean_difference": 0.00333, "mean_absolute_difference_as_percent_of_the_mean_size": 13.6, "mean_absolute_difference_in_changes_between_members_as_percent_of_their_mean_size": 14.3}, "RPBE against r²SCAN+rVV10": {"on_each_member's_sign": {"agree": 2, "disagree": 0, "too_close_to_tell": 1}, "on_each_pair's_order": {"agree": 3, "disagree": 0}, "mean_difference": -0.00333, "mean_absolute_difference_as_percent_of_the_mean_size": 13.6, "mean_absolute_difference_in_changes_between_members_as_percent_of_their_mean_size": 14.3}, "TASK against r²SCAN+rVV10": {"on_each_member's_sign": {"agree": 2, "disagree": 0, "too_close_to_tell": 1}, "on_each_pair's_order": {"agree": 3, "disagree": 0}, "mean_difference": 0.01, "mean_absolute_difference_as_percent_of_the_mean_size": 13.6, "mean_absolute_difference_in_changes_between_members_as_percent_of_their_mean_size": 9.5}}}, {"quantity": "the top electrode's effective screening length, in Å", "methods_and_checks": ["Each is a shorted, periodic stack at 0 K, relaxed in r²SCAN+rVV10 in VASP from one domain, with interfaces that the learned potential PET-MAD proposed. The other methods are single points on that structure. The electrodes are strained onto the film, by amounts and in cells that can differ between members. An alloy is one ordered arrangement. A stack with an electrode of pure Fe, Co or Ni has collinear spin, and any other has no spin, even if it's magnetic. A barrier is the distance from the Fermi level to the film's band edge, extrapolated to its outermost cations along the straight line of the electrostatic potential at its middle's atoms, whose slope is the field. In a polar (001) fluorite that line is fitted with a tail from each face, which falls to 31% a plane, so its field is the one that the middle would have without the faces' distortions. The effective screening length is ε₀ times the barrier's change on switching, over the displacement field's. A cubic electrode on a perovskite starts from one registry in both polarities, and otherwise each polarity has its own lowest interfaces. A change in their bonding can outweigh the imperfect screening, and reverse the sign. The barriers' changes on switching also miss our mark. Eight are a mean of 0.7 eV (130%) from measured ones, which is worse than guessing no change. SrRuO₃'s screening length on BaTiO₃ is 2.1 and 3.4 times two measured ones. An electrode twice as thick moved two stacks' changes by 0.05 eV (14 and 10%). Faces of nearly the same energy can have very different barriers, and the search can miss a lower one. Between HfO₂, Hf₀.₅Zr₀.₅O₂ and ZrO₂ on one electrode, beyond the usual shift between those films, 30% of the barriers differed by over 0.25 eV (14% of their mean), and the worst by 2.5 eV, which can reverse the change on switching. So such a difference may come from the face that was found, and not from the film or electrode."], "members": [{"member": "HfO₂", "note": "Its cell has 45 Å², with an electrode strained by up to 4%. It has doubts on a distorted electrode.", "r²SCAN+rVV10": -0.016}, {"member": "Hf₀.₅Zr₀.₅O₂", "note": "Its cell has 45 Å², with an electrode strained by up to 3%. It has doubts on a distorted electrode.", "r²SCAN+rVV10": -0.002}, {"member": "ZrO₂", "note": "Its cell has 46 Å², with an electrode strained by up to 3%.", "r²SCAN+rVV10": 0.012}]}, {"quantity": "the field along the polarisation, in MV/cm", "methods_and_checks": ["Each is a shorted, periodic stack at 0 K, relaxed in r²SCAN+rVV10 in VASP from one domain, with interfaces that the learned potential PET-MAD proposed. The other methods are single points on that structure. The electrodes are strained onto the film, by amounts and in cells that can differ between members. An alloy is one ordered arrangement. A stack with an electrode of pure Fe, Co or Ni has collinear spin, and any other has no spin, even if it's magnetic. A barrier is the distance from the Fermi level to the film's band edge, extrapolated to its outermost cations along the straight line of the electrostatic potential at its middle's atoms, whose slope is the field. In a polar (001) fluorite that line is fitted with a tail from each face, which falls to 31% a plane, so its field is the one that the middle would have without the faces' distortions. A cubic electrode on a perovskite starts from one registry in both polarities, and otherwise each polarity has its own lowest interfaces. A change in their bonding can outweigh the imperfect screening, and reverse the sign. The barriers' changes on switching also miss our mark. Eight are a mean of 0.7 eV (130%) from measured ones, which is worse than guessing no change. SrRuO₃'s screening length on BaTiO₃ is 2.1 and 3.4 times two measured ones. An electrode twice as thick moved two stacks' changes by 0.05 eV (14 and 10%). Faces of nearly the same energy can have very different barriers, and the search can miss a lower one. Between HfO₂, Hf₀.₅Zr₀.₅O₂ and ZrO₂ on one electrode, beyond the usual shift between those films, 30% of the barriers differed by over 0.25 eV (14% of their mean), and the worst by 2.5 eV, which can reverse the change on switching. So such a difference may come from the face that was found, and not from the film or electrode."], "members": [{"member": "HfO₂", "note": "Its cell has 45 Å², with an electrode strained by up to 4%. It has doubts on a distorted electrode.", "r²SCAN+rVV10": 0.81, "PBEsol": 0.7, "LDA": 0.66, "RPBE": 0.73, "TASK": 0.83}, {"member": "Hf₀.₅Zr₀.₅O₂", "note": "Its cell has 45 Å², with an electrode strained by up to 3%. It has doubts on a distorted electrode.", "r²SCAN+rVV10": 0.08, "PBEsol": 0.08, "LDA": 0.05, "RPBE": 0.1, "TASK": -0.04}, {"member": "ZrO₂", "note": "Its cell has 46 Å², with an electrode strained by up to 3%.", "r²SCAN+rVV10": -0.58, "PBEsol": -0.54, "LDA": -0.57, "RPBE": -0.49, "TASK": -0.69}], "agreement": {"margin": 0.3, "all methods": {"on_each_member's_sign": {"agree": 2, "disagree": 0, "too_close_to_tell": 1}, "on_each_pair's_order": {"agree": 3, "disagree": 0}}, "PBEsol against r²SCAN+rVV10": {"on_each_member's_sign": {"agree": 2, "disagree": 0, "too_close_to_tell": 1}, "on_each_pair's_order": {"agree": 3, "disagree": 0}, "mean_difference": -0.0233, "mean_absolute_difference_as_percent_of_the_mean_size": 10.2, "mean_absolute_difference_in_changes_between_members_as_percent_of_their_mean_size": 10.8}, "LDA against r²SCAN+rVV10": {"on_each_member's_sign": {"agree": 2, "disagree": 0, "too_close_to_tell": 1}, "on_each_pair's_order": {"agree": 3, "disagree": 0}, "mean_difference": -0.0567, "mean_absolute_difference_as_percent_of_the_mean_size": 12.9, "mean_absolute_difference_in_changes_between_members_as_percent_of_their_mean_size": 11.5}, "RPBE against r²SCAN+rVV10": {"on_each_member's_sign": {"agree": 2, "disagree": 0, "too_close_to_tell": 1}, "on_each_pair's_order": {"agree": 3, "disagree": 0}, "mean_difference": 0.01, "mean_absolute_difference_as_percent_of_the_mean_size": 12.9, "mean_absolute_difference_in_changes_between_members_as_percent_of_their_mean_size": 12.2}, "TASK against r²SCAN+rVV10": {"on_each_member's_sign": {"agree": 2, "disagree": 0, "too_close_to_tell": 1}, "on_each_pair's_order": {"agree": 3, "disagree": 0}, "mean_difference": -0.07, "mean_absolute_difference_as_percent_of_the_mean_size": 17.0, "mean_absolute_difference_in_changes_between_members_as_percent_of_their_mean_size": 10.1}}}]}